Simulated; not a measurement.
{"formula": "Bi4Se5S", "space_group": "C2/m", "property": "dielectric response", "method": {"name": "r²SCAN perturbation theory for the field, and r²SCAN+rVV10 finite displacements for the vibrations, at 0 K", "program": "dft", "known_error": "In our tests of r²SCAN on salts of Pb or Bi, without spin–orbit coupling, the electronic permittivity was typically 26% too low where it was over 10 (6 crystals)."}, "notes": ["The indices and the reflectance, at normal incidence, hold well below the gap and above the vibrations, and the polarisability is by Clausius and Mossotti's relation. A single permittivity is a mean over directions, and the single index and the reflectance follow from the mean electronic permittivity. The principal indices are listed lowest first, and the birefringence is their spread.", "Tensors have x along a and y in the plane of a and b, and a Born tensor is that of the atom at its site's listed position, with a row for each direction of the field. An element's sites are numbered in the structure's order.", "The listed frequencies are harmonic, at Γ and transverse, with each degenerate set given once, and a negative one is imaginary. Stability away from Γ wasn't calculated.", "The remaining notes are on the crystal's structure and ground state.", "Without spin–orbit coupling, the gap in r²SCAN+rVV10 of a compound of Pb, Bi or Po can be far wider than the real one, as it is in PbTe and Bi₂Te₃.", "With spin–orbit coupling a gap in r²SCAN+rVV10 is usually too narrow, so it needn't be nearer the real one than the gap without."], "caution": "Some of these results are doubtful; see the notes after them.", "structure": {"cell": {"a": 18.18, "b": 4.14, "c": 8.152, "beta": 104.35}, "sites": [["Bi", "4i", 0.1759, 0, 0.591], ["Bi", "4i", 0.485, 0, 0.2377], ["Se", "2a", 0, 0, 0], ["Se", "4i", 0.3333, 0, 0.6702], ["Se", "4i", 0.3331, 0, 0.156], ["S", "2c", 0, 0, 0.5]], "relaxed_in": "r²SCAN+rVV10", "starting_structure": "a calculated one from the Alexandria database"}, "values": {"static_permittivity": null, "electronic_permittivity": 17.5, "ionic_permittivity": null, "refractive_index": 4.18, "principal_refractive_indices": [3.567, 4.388, 4.515], "birefringence": 0.948, "reflectance_below_the_gap": 0.377, "electronic_polarisability_Å3_per_formula_unit": 60.0, "static_permittivity_tensor": null, "electronic_permittivity_tensor": [[16.3, 0, -3.2], [0, 20.4, 0], [-3.2, 0, 15.6]], "born_charges_e": [{"site": "Bi1", "mean": 4.96, "tensor": [[6.03, 0, -1.8], [0, 6.32, 0], [-0.84, 0, 2.52]]}, {"site": "Bi2", "mean": 6.69, "tensor": [[6.03, 0, -0.76], [0, 7.43, 0], [-1.76, 0, 6.62]]}, {"site": "Se1", "mean": -5.32, "tensor": [[-1.53, 0, 2.26], [0, -8.05, 0], [2.68, 0, -6.37]]}, {"site": "Se2", "mean": -3.31, "tensor": [[-4.85, 0, 0.48], [0, -3.44, 0], [0.02, 0, -1.63]]}, {"site": "Se3", "mean": -2.77, "tensor": [[-4.21, 0, 0.72], [0, -3.01, 0], [1.17, 0, -1.07]]}, {"site": "S", "mean": -5.83, "tensor": [[-4.46, 0, 0.47], [0, -6.55, 0], [0.16, 0, -6.49]]}], "infrared_active_frequencies_cm-1": [-44, -24, -20, 48, 53, 68, 79, 101, 119, 136, 154, 173, 177, 188, 205], "permittivity_that_each_adds": null, "other_optical_frequencies_cm-1": [36, 43, 48, 63, 78, 78, 117, 124, 127, 141, 163, 188], "highest_polar_longitudinal_frequency_cm-1": 215}, "ground_state": {"method": "r²SCAN+rVV10", "program": "dft", "energy_above_hull_meV_per_atom": 87, "magnetic_order": "none"}, "notes_on_the_results": {"notes": ["The least direct gap is only 0.50 eV in r²SCAN, whose gaps are usually too narrow, and spin–orbit coupling is left out, so the electronic permittivity and the figures that follow from it may be far off.", "The static permittivity is too unsure to count as a result. A vibration at Γ is imaginary, at 44i cm⁻¹, so in r²SCAN+rVV10 the crystal would distort, unless zero-point motion or heat holds it. The ions' response holds only at a minimum. Moving the atoms along the vibration at 44i cm⁻¹ would lower the space group to Cm. From the electrons and the real vibrations alone, the static permittivity would be 112 along b, and from 35.5 to 86.4 in the plane of a and c, with a mean of 77.9.", "The lowest optical vibration's kinetic energy is 86% Se and 10% Bi, and the highest one's 50% S and 47% Se.", "By site, the lowest vibration's kinetic energy is 84% Se1.", "Spin–orbit coupling closes the gap in r²SCAN+rVV10, so these values, which leave it out, may be far off.", "The structure's symmetry forbids piezoelectricity."]}, "run_times": {"this_property": ["r²SCAN+rVV10 finite-difference Γ-point phonons with their ground state (10 atoms, 135 k-points): 2.8 min on 16 vCPUs (AMD EPYC).", "r²SCAN DFPT permittivity and Born charges with their ground state (10 atoms, 135 k-points, 600-point k-mesh for the density and further k-points of its own for the field's response): 3.2 min on 16 vCPUs (AMD EPYC).", "Together these used 97 vCPU-minutes."]}}